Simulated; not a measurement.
{"formula": "Mg3AlSb3", "space_group": "Pnma", "property": "Mössbauer parameters", "of": {"nucleus": "121Sb"}, "method": {"name": "r²SCAN", "program": "dft", "known_error": "In our tests its isomer shifts missed 16 measured ones by 0.5 mm/s on average, and its quadrupole couplings missed 83 measured ones of various elements, three of them Sb's, by 10% in the median."}, "notes": ["The parameters are for atoms at rest. Velocities are for the γ ray of 37.13 keV. The coupling is eQVzz, for the ground level's tabulated quadrupole moment Q of −543 mb (Stone, IAEA, INDC(NDS)-0833, 2021). A site's number counts its element's sites in the structure's order.", "The isomer shift is against InSb, from the density at the nucleus by a straight line that is fitted to the measured shifts of 16 sites. In our tests that line put InSb itself at +0.47 mm/s, and not at zero. How well it ranks similar crystals hasn't been tested.", "Spin–orbit coupling is left out, which can move the gradients at and beside Sb. In our tests it moved some heavy elements' by next to nothing, and Bi's in Bi₂Se₃ by over half."], "caution": "The crystal's structure or ground state is in some doubt; see the notes after the results.", "structure": {"cell": {"a": 11.888, "b": 4.241, "c": 13.868}, "sites": [["Mg", "4c", 0.0563, 0.25, 0.1028], ["Mg", "4c", 0.2605, 0.25, 0.2839], ["Mg", "4c", 0.3363, 0.25, 0.0033], ["Al", "4c", 0.0621, 0.25, 0.7044], ["Sb", "4c", 0.0446, 0.25, 0.3692], ["Sb", "4c", 0.116, 0.25, 0.8931], ["Sb", "4c", 0.2686, 0.25, 0.6259]], "relaxed_in": "r²SCAN", "starting_structure": "a guess, made by putting other elements into another crystal's structure, and relaxing or resizing it with learned potentials"}, "values": {"sites": {"Sb1": {"isomer_shift_mm_per_s": 1.08, "quadrupole_coupling_mm_per_s": 4.65, "Vzz_1e21_V_per_m2": -10.6, "asymmetry": 0.01, "Vzz_axis": "at 83° to its shortest bond (to Al)"}, "Sb2": {"isomer_shift_mm_per_s": 0.88, "quadrupole_coupling_mm_per_s": -4.17, "Vzz_1e21_V_per_m2": 9.51, "asymmetry": 0.17, "Vzz_axis": "towards a neighbouring Al"}, "Sb3": {"isomer_shift_mm_per_s": 0.86, "quadrupole_coupling_mm_per_s": -3.14, "Vzz_1e21_V_per_m2": 7.15, "asymmetry": 0.01, "Vzz_axis": "towards a neighbouring Al"}}, "mean_isomer_shift_mm_per_s": 0.94}, "ground_state": {"method": "r²SCAN", "program": "dft", "energy_above_hull_meV_per_atom": 104, "magnetic_order": "none"}, "notes_on_the_results": {"notes": ["By Löwdin's projections, Sb1's valence shell holds 1.62 s and 4.32 p electrons, of which the p orbital along the axis of Vzz holds 1.61 electrons, and the two across it 1.36 each on average; Sb2's valence shell holds 1.73 s and 4.57 p electrons, of which the p orbital along the axis of Vzz holds 1.36 electrons, and the two across it 1.60 each on average; Sb3's valence shell holds 1.73 s and 4.56 p electrons, of which the p orbital along the axis of Vzz holds 1.34 electrons, and the two across it 1.61 each on average. These counts move charge from anions to cations, so they compare only between sites with like neighbours, and to about 0.03 electron. In our tests such counts followed large changes of a gradient, but not always those of about 10%. In a few test crystals an s electron was worth about −19 mm/s of shift, and a p electron +1.", "The remaining notes are on the crystal's structure and ground state.", "The ground state's band edges weren't searched for again with spin–orbit coupling, so its gap with that may be too wide.", "In r²SCAN, a gap as narrow as this crystal's is often half the real one, or less."]}, "run_times": {"this_property": ["r²SCAN single point with electric field gradients (28 atoms, 56 k-points): 23 s on 16 vCPUs (Intel Xeon).", "r²SCAN single point (28 atoms, 56 k-points): 32 s on 16 vCPUs (Intel Xeon).", "Together these used 15 vCPU-minutes."]}}